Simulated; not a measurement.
{"formula": "KNa2IrN2", "space_group": "Pnnm", "property": "refractive index and optical absorption", "method": {"name": "r²SCAN by independent particles, moved to HSE06's gap, without excitons, local fields, phonons or spin–orbit coupling", "program": "dft", "known_error": "In our tests on 54 crystals with direct gaps over 1.2 eV, it missed the refractive index measured below the gap by 3% on average, while Abbe numbers were about a quarter too high, and absorption near the edge was often only half the measured."}, "notes": ["If p, d or f levels of Ir form a band edge, spin–orbit coupling mixes them, which can brighten a weak or forbidden transition, though not one that parity forbids.", "If this gap lies between the filled and the empty d levels of Ir, excitations within that shell can absorb light far below it.", "The onsets share the error of HSE06's gap. In our tests on nine compounds of Pd, Pt or Ir without moments, none an oxide, fluoride or chloride, HSE06 missed the measured gap by 0.3 eV on average, either way.", "Coordinates of k are in the reciprocal axes of the conventional cell.", "The remaining notes are on the crystal's structure and ground state.", "The gap in r²SCAN is typically 20 to 30% too narrow, by our tests.", "With spin–orbit coupling a gap in r²SCAN is usually too narrow, so it needn't be nearer the real one than the gap without."], "caution": "Some of these results are doubtful; see the notes after them.", "values": {"refractive_index_at_long_wavelengths": 2.15, "electronic_permittivity": 4.62, "refractive_index_at_589_nm": 2.29, "refractive_index_at_589_nm_by_polarisation": {"along a": 2.36, "along b": 2.47, "along c": 2.0}, "birefringence_at_long_wavelengths": 0.392, "birefringence_at_589_nm": 0.475, "abbe_number": 11, "onset_of_direct_absorption_at_1_per_μm_eV": 3.49, "onset_above_band_gap_eV": 0.16, "onset_of_direct_absorption_at_10_per_μm_eV": 3.81, "direct_absorption_at_589_nm_per_μm": 0, "efficiency_of_an_ideal_solar_cell_0.5_μm_thick_by_direct_absorption_percent": 1.2}, "structure": {"cell": {"a": 5.56, "b": 9.611, "c": 4.383}, "sites": [["K", "2a", 0, 0, 0], ["Na", "4g", 0.4332, 0.2214, 0], ["Ir", "2c", 0, 0.5, 0], ["N", "4g", 0.2178, 0.6351, 0]], "relaxed_in": "r²SCAN", "starting_structure": "a calculated one from the Alexandria database"}, "ground_state": {"method": "r²SCAN", "program": "dft", "energy_above_hull_meV_per_atom": 14, "magnetic_order": "none"}, "notes_on_the_results": {"notes": ["Every transition is moved up by 0.85 eV, which makes the least direct gap 3.48 eV, as in HSE06. The band gap in HSE06 is 3.33 eV, and without phonons nothing is absorbed between the two.", "The transition across r²SCAN's least direct gap, at a point near k = (0.3, 0, 0.47), is weak: its Kane energy 2|p|²/m is 0.04 eV, as a mean over polarisations (0.00 along a, 0.05 along b and 0.06 along c). That is summed over the 2 transitions within about 0.03 eV of the lowest. The first transition at that point whose mean Kane energy is 1 eV or more lies 1.00 eV higher.", "The polarisations' onsets lie close together: their spread, from where one reaches 1 per μm to where all do, is 0.05 eV.", "Up to 10 eV, the mean ε₂, smoothed by 0.1 eV, has peaks of 12 at 4.9 eV and 2.1 at 8.9 eV.", "Spin–orbit coupling, which is left out, narrows the least direct gap by 0.08 eV, and may move the onsets by as much."]}, "run_times": {"this_property": ["HSE06 single point with band energies (12 atoms, 48 k-points, bands at 3 k-points): 17 s on 16 vCPUs (Intel Xeon).", "r²SCAN single point with independent-particle optics (12 atoms, 105 k-points, 110 bands, k·p interpolation between the k-points): 66 s on 4 vCPUs (Intel Xeon).", "r²SCAN single point with independent-particle optics (12 atoms, 105 k-points, 1 k-point for the optics, 32 empty bands): 21 s on 4 vCPUs (Intel Xeon).", "Together these used 10 vCPU-minutes."]}}